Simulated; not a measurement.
{"formula": "BaYPd2Ga2", "space_group": "P-3m1", "property": "optical response and colour of a metal", "method": {"name": "r²SCAN", "program": "dft", "known_error": "In our tests on 21 metals, its reflectance near 633 nm missed the measured one by 4 percentage points in the median, but by 19 to 28 in copper, TiN and AuAl₂, and in an earlier test by 38 in VN."}, "notes": ["The spectrum is that of independent particles, without local fields or spin–orbit coupling. The free electrons' damping isn't calculated, but taken as 0.1 eV. The transitions between bands are smeared by 0.1 eV, and their lifetimes, which would smooth peaks and dips, are left out.", "A reflectance is a flat surface's at normal incidence, and the colour is that of its mirror reflection in daylight. They and ε are means over polarisations. The film is free-standing and has that mean ε, and the sunlight is AM1.5G. The sphere is far smaller than the wavelength, and a value for a range is a mean over photon energy. The dip is the lowest clear local minimum from 390 to 750 nm, and its place is only rough.", "The lowest plasmon is taken as the first energy at which ε₁ rises through zero with an ε₂ under 2, or under 5 if that zero is sharp. The strongest peak of energy loss can lie far higher. Over 8 eV ε₁ often grazes zero, so the plasmon can be many eV wide, and another zero could have counted. Its energy hasn't been tested against measurement."], "values": {"unscreened_plasma_energy_of_free_electrons_eV": 4.35, "least_unscreened_plasma_energy_over_polarisations_eV": 2.32, "polarisation_of_plasmon_and_onset": "across c", "lowest_plasmon_eV": 11.55, "interband_onset_eV": null, "reflectance_percent": {"450 nm": 43, "550 nm": 59, "633 nm": 66, "650 nm": 68}, "permittivity_at_633_nm": {"ε1": -4.7, "ε2": 9.2}, "dip_in_reflectance": {"wavelength_nm": 390, "reflectance_percent": 32}, "interband_ε2": {"0.5 eV": 70, "0.75 eV": 38, "1 eV": 24, "1.25 eV": 15, "1.5 eV": 15, "2 eV": 8.9, "3 eV": 6.4, "5 eV": 5.2}, "plasmonic_quality_−ε1/ε2_at_633_nm": 0.51, "colour_CIELAB": {"L*": 81, "a*": 1, "b*": 15, "C*": 15}, "sunlight_absorbed_by_an_opaque_piece_percent": 37, "daylight_through_a_10_nm_film_percent": 43, "width_of_hyperbolic_range_eV": 0.13, "absorption_of_a_small_sphere_in_water_um2_per_um3": {"400 to 700 nm": 33, "700 to 1350 nm": 4.3}, "mean_interband_ε2_from_800_to_2500_nm": 29}, "structure": {"cell": {"a": 4.51, "c": 8.012}, "sites": [["Ba", "1a", 0, 0, 0], ["Y", "1b", 0, 0, 0.5], ["Pd", "2d", "1/3", "2/3", 0.3098], ["Ga", "2d", "1/3", "2/3", 0.6971]], "relaxed_in": "r²SCAN", "starting_structure": "a calculated one from the Alexandria database"}, "ground_state": {"method": "r²SCAN", "program": "dft", "energy_above_hull_meV_per_atom": 35, "magnetic_order": "none"}, "notes_on_the_results": {"notes": ["The free electrons' plasma energy is 4.35 eV (5.1 across c and 2.3 along c). The plasmon is given for light polarised across c, where the crystal conducts best. That polarisation's ε₁ first rises through zero at 2.83 eV, but with an ε₂ of 3.7 that is too damped to count as a plasmon. With such a loss a zero counts only if its width is under a fifth of its energy, and this one's width is 0.71 eV. The lowest zero that is sharp, or has little loss, is the plasmon at 11.55 eV.", "Up to 8 eV, the mean ε₂ of the transitions between bands has local peaks of 7.1 at 4.0 eV and 5.1 at 6.9 eV. For light polarised across c, the ε₂ of the transitions between bands is already over 1 at 0.3 eV, the lowest energy that is looked at, so no onset is given. A clear window, in which it stays under 1 just above the plasmon, is looked for only where the plasmon lies under 5 eV.", "At 633 nm, by axis, ε is −9.8 + 5.5i across c and 5.6 + 17i along c. Depending on the polarisation, it reflects 76% across c and 46% along c, a contrast of 29 points by the unrounded values.", "Between 0.5 and 5 eV, a small sphere of it in water absorbs with its most prominent peak at 2.69 eV, where its cross-section for each volume is 53 μm² per μm³ and ε is −2.2 + 3.6i for the polarisation that absorbs most. By 5 eV that cross-section has risen further, to 76. The sphere's plasmon needs ε₁ near −3.5 and a small ε₂.", "From 1.23 eV to 1.36 eV the crystal is hyperbolic: ε₁ is negative for one polarisation and positive for another, and in both larger in size than ε₂. The loss matters least at 1.28 eV, where ε is −23 + 18i across c and 12 + 11i along c. Its lower end is set by the positive ε₁, and just beyond it ε is 10 + 10i along c. Its upper end is set by the positive ε₁, and just beyond it ε is 13 + 13i along c."]}, "run_times": {"this_property": ["r²SCAN single point with independent-particle optics (6 atoms, 450 k-points, 103 bands, k·p interpolation between the k-points): 46 s on 4 vCPUs (AMD EPYC)."]}}